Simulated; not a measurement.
{"pair": "Cl–Ag", "atomic_numbers": [17, 47], "series": ["Short-range repulsion between Cl and another atom", "Short-range repulsion between Ag and another atom"], "about": "The energy of two neutral atoms as they're pushed together, over that of the separate atoms in the same method. It sets how an ion scatters and slows in plasma etching, sputtering and implantation. Each value is that of the lowest electronic state found with the nuclei at rest. A real collision can be too fast to stay in that state, and can eject electrons, and in a solid the neighbours change the last few eV.", "method": "All-electron calculations in PySCF, spin-unrestricted, with scalar relativity (spin-free X2C), Gaussian nuclei, density fitting and no spin–orbit coupling. The basis is Dyall's uncontracted all-electron triple-zeta one, to which we added even-tempered diffuse functions, and d and f functions in its gaps. It has no counterpoise correction. Of the functionals, r²SCAN is the main one, and only ωB97M-V has a term for dispersion.", "search": "At each distance r²SCAN searched the spins and the numbers of filled σ, π, δ and φ orbitals, in the like double-zeta basis, with real orbitals and the symmetry C2v. It moved one electron at a time, tried the neighbouring distances' configurations and orbitals, and tried opposite spins on the two atoms. The other methods ranked up to twelve of its configurations within 2 eV of its lowest, in that basis. Its own lowest few and each of theirs were then run in the triple-zeta basis, where each method gives its lowest. They all start from r²SCAN's orbitals, so they can miss a state that it puts higher or lacks, as where Hartree–Fock would part the two spins further, or slide into another of the same symmetry. No solution's stability was tested, so one may be a saddle point, and too high. For each free atom, up to eight within 2 eV were run in every method. A d-block atom was also run from every high-spin filling of its s and d orbitals, and of their hybrids. Under about 100 eV, Hartree–Fock then made a like search of its own for the pair, and gives the lower of its two results. MP2 and CCSD(T) weren't run on that search's states.", "correlated_methods": "CCSD(T) is unrestricted MP2 in the triple-zeta basis, plus the difference between CCSD(T) and MP2 in the double-zeta one, without its highest empty orbitals. For the pair it's the lowest over the configurations that are lowest in r²SCAN, ωB97M-V or MP2. A run with an amplitude over 0.6 has broken down, and isn't counted, for the pair or for an atom. CCSD(T) also needs the same Hartree–Fock determinant in both bases. So under 100 eV it isn't given where a jump in the difference between their MP2 correlation energies suggests otherwise, as at about 0.2% of points. MP2 and CCSD(T) correlate the outer 26 of the 64 electrons, and are given only at distances where a gap still lies between those and the rest. In MP2 tests of four heavy pairs that freeze shallow shells, that raised the repulsion by up to 4% at 20 to 110 eV, and by up to 16% at a few eV.", "formulas": "ZBL, Kr–C and Molière aren't calculations of this pair. They're the general screened Coulomb formulas that simulators of sputtering and implantation use, with the last two on Firsov's screening length, as in SDTrimSP's manual (Mutzke et al., report IPP 2019-02).", "numerical_checks": "A sample of 89 pairs was searched again, about twice as widely. Atoms with open d shells are the hardest to search, and there is one such atom in 39 of those pairs, and two in 14. Of the sample's 1845 distances, the second search was over 0.05 eV lower at 5 (at worst by 0.08 eV, for Mg–La at 2.2 Å, or 4% of its energy of 2.11 eV), and the first at 4 (at worst by 0.12 eV, for Br–Zr at 2 Å, or 7.1% of its energy of -1.67 eV). At 24 test geometries of 12 pairs, a much finer grid, exact integrals on the same density, and dropping fewer nearly dependent functions each moved r²SCAN's repulsion by at most 0.004 eV, and at most 0.7%.", "lab_check": "This sort of pair hasn't been checked against measurements, which we have only for pairs of noble gases. Pairs of noble gases missed our check against 26 curves of 14 pairs, which were fitted to the scattering of fast beams between 1954 and 1974, and mostly come from one review (Leonas, Sov. Phys. Usp. 15, 266 (1973)). At the middles of those curves, from 0.4 to 78 eV, r²SCAN's closest approach is off by a mean 5.4% (the mark was 5%, the signed mean is +3.7% and the worst 13%), CCSD(T)'s by 5.4% and the ZBL formula's by 9.7%. In its changes between pairs, of a mean 0.61 Å, r²SCAN is off by 21% (the mark was a third), with the right sign in 219 of the 222 over 0.1 Å.", "free_atoms_in_r²SCAN": {"Cl": {"spin": 1, "highest_filled_level_eV": -8.44}, "Ag": {"spin": 1, "highest_filled_level_eV": -4.94}}, "energies_eV": [{"distance_Å": 0.25, "r²SCAN": 8486.8, "LDA": 8465.8, "PBE0": 8482.9, "ωB97M-V": 8487.4, "Hartree–Fock": 8498.6, "ZBL": 8529.5, "Kr–C": 8391.6, "Molière": 8375.2}, {"distance_Å": 0.3, "r²SCAN": 5653.4, "LDA": 5635.3, "PBE0": 5650.8, "ωB97M-V": 5654.9, "Hartree–Fock": 5666.8, "MP2": 5661.5, "CCSD(T)": 5662.3, "ZBL": 5545.4, "Kr–C": 5493.8, "Molière": 5670.6}, {"distance_Å": 0.35, "r²SCAN": 3900.7, "LDA": 3886.3, "PBE0": 3898.4, "ωB97M-V": 3901.4, "Hartree–Fock": 3910.0, "MP2": 3906.8, "CCSD(T)": 3907.0, "ZBL": 3762.1, "Kr–C": 3744.9, "Molière": 4018.5}, {"distance_Å": 0.4, "r²SCAN": 2721.6, "LDA": 2709.9, "PBE0": 2719.9, "ωB97M-V": 2722.1, "Hartree–Fock": 2728.5, "MP2": 2724.2, "CCSD(T)": 2724.9, "ZBL": 2638.6, "Kr–C": 2632.6, "Molière": 2941.0}, {"distance_Å": 0.45, "r²SCAN": 1956.2, "LDA": 1946.0, "PBE0": 1954.9, "ωB97M-V": 1956.6, "Hartree–Fock": 1962.8, "MP2": 1957.9, "CCSD(T)": 1958.8, "ZBL": 1900.9, "Kr–C": 1896.8, "Molière": 2203.0}, {"distance_Å": 0.5, "r²SCAN": 1444.5, "LDA": 1435.4, "PBE0": 1443.5, "ωB97M-V": 1445.0, "Hartree–Fock": 1451.0, "MP2": 1446.2, "CCSD(T)": 1447.1, "ZBL": 1399.8, "Kr–C": 1394.9, "Molière": 1678.9}, {"distance_Å": 0.6, "r²SCAN": 839.2, "LDA": 831.9, "PBE0": 838.7, "ωB97M-V": 840.0, "Hartree–Fock": 845.5, "MP2": 840.9, "CCSD(T)": 841.8, "ZBL": 799.3, "Kr–C": 792.6, "Molière": 1011.3}, {"distance_Å": 0.7, "r²SCAN": 506.7, "LDA": 501.1, "PBE0": 506.4, "ωB97M-V": 507.4, "Hartree–Fock": 511.9, "MP2": 507.8, "CCSD(T)": 508.6, "ZBL": 480.9, "Kr–C": 474.2, "Molière": 629.7}, {"distance_Å": 0.8, "r²SCAN": 299.1, "LDA": 294.8, "PBE0": 299.0, "ωB97M-V": 299.7, "Hartree–Fock": 303.2, "MP2": 299.4, "CCSD(T)": 300.2, "ZBL": 300.7, "Kr–C": 294.9, "Molière": 401.1}, {"distance_Å": 0.9, "r²SCAN": 178.9, "LDA": 175.6, "PBE0": 179.1, "ωB97M-V": 179.6, "Hartree–Fock": 182.6, "MP2": 178.8, "CCSD(T)": 179.7, "ZBL": 193.7, "Kr–C": 189.0, "Molière": 259.7}, {"distance_Å": 1.0, "r²SCAN": 110.1, "LDA": 107.3, "PBE0": 110.3, "ωB97M-V": 110.7, "Hartree–Fock": 113.6, "MP2": 109.6, "CCSD(T)": 110.6, "ZBL": 127.9, "Kr–C": 123.8, "Molière": 170.3}, {"distance_Å": 1.1, "r²SCAN": 69.34, "LDA": 66.93, "PBE0": 69.6, "ωB97M-V": 69.97, "Hartree–Fock": 72.91, "MP2": 68.68, "CCSD(T)": 69.73, "ZBL": 86.24, "Kr–C": 82.55, "Molière": 112.9}, {"distance_Å": 1.2, "r²SCAN": 44.11, "LDA": 41.96, "PBE0": 44.39, "ωB97M-V": 44.71, "Hartree–Fock": 47.68, "MP2": 43.43, "CCSD(T)": 44.48, "ZBL": 59.2, "Kr–C": 55.78, "Molière": 75.39}, {"distance_Å": 1.3, "r²SCAN": 27.79, "LDA": 25.88, "PBE0": 28.08, "ωB97M-V": 28.35, "Hartree–Fock": 31.27, "MP2": 27.2, "CCSD(T)": 28.17, "ZBL": 41.32, "Kr–C": 38.1, "Molière": 50.72}, {"distance_Å": 1.4, "r²SCAN": 16.95, "LDA": 15.25, "PBE0": 17.24, "ωB97M-V": 17.45, "Hartree–Fock": 20.22, "MP2": 16.49, "CCSD(T)": 17.33, "ZBL": 29.28, "Kr–C": 26.24, "Molière": 34.33}, {"distance_Å": 1.5, "r²SCAN": 9.678, "LDA": 8.176, "PBE0": 9.946, "ωB97M-V": 10.09, "Hartree–Fock": 12.66, "MP2": 9.323, "CCSD(T)": 10.04, "ZBL": 21.03, "Kr–C": 18.2, "Molière": 23.35}, {"distance_Å": 1.6, "r²SCAN": 4.814, "LDA": 3.495, "PBE0": 5.059, "ωB97M-V": 5.136, "Hartree–Fock": 7.472, "MP2": 4.543, "CCSD(T)": 5.145, "ZBL": 15.3, "Kr–C": 12.69, "Molière": 15.96}, {"distance_Å": 1.8, "r²SCAN": -0.482, "LDA": -1.494, "PBE0": -0.293, "ωB97M-V": -0.356, "Hartree–Fock": 1.541, "MP2": -0.64, "CCSD(T)": -0.239, "ZBL": 8.384, "Kr–C": 6.259, "Molière": 7.534}, {"distance_Å": 2.0, "r²SCAN": -2.581, "LDA": -3.356, "PBE0": -2.439, "ωB97M-V": -2.607, "Hartree–Fock": -1.061, "MP2": -2.656, "CCSD(T)": -2.401, "ZBL": 4.776, "Kr–C": 3.13, "Molière": 3.602}], "closest_approach": {"about": "The turning point of a head-on collision with that energy in the centre-of-mass frame, by interpolating each method's energies.", "values": [{"energy_eV": 1, "distance_Å": {"r²SCAN": 1.723, "LDA": 1.677, "PBE0": 1.732, "ωB97M-V": 1.731, "Hartree–Fock": 1.829, "MP2": 1.714, "CCSD(T)": 1.735, "ZBL": 2.617, "Kr–C": 2.336, "Molière": 2.354}, "formulas'_errors_in_%_of_r²SCAN's_distance": {"ZBL": 51.9, "Kr–C": 35.6, "Molière": 36.6}, "of_the_methods_but_Hartree–Fock": {"spread_in_%_of_r²SCAN's_distance": 3.3, "against_ZBL": "all stop the atoms closer together"}}, {"energy_eV": 3, "distance_Å": {"r²SCAN": 1.651, "LDA": 1.614, "PBE0": 1.658, "ωB97M-V": 1.659, "Hartree–Fock": 1.735, "MP2": 1.643, "CCSD(T)": 1.66, "ZBL": 2.175, "Kr–C": 2.012, "Molière": 2.05}, "formulas'_errors_in_%_of_r²SCAN's_distance": {"ZBL": 31.7, "Kr–C": 21.9, "Molière": 24.2}, "of_the_methods_but_Hartree–Fock": {"spread_in_%_of_r²SCAN's_distance": 2.8, "against_ZBL": "all stop the atoms closer together"}}, {"energy_eV": 10, "distance_Å": {"r²SCAN": 1.495, "LDA": 1.47, "PBE0": 1.499, "ωB97M-V": 1.502, "Hartree–Fock": 1.547, "MP2": 1.489, "CCSD(T)": 1.501, "ZBL": 1.74, "Kr–C": 1.667, "Molière": 1.724}, "formulas'_errors_in_%_of_r²SCAN's_distance": {"ZBL": 16.4, "Kr–C": 11.5, "Molière": 15.4}, "of_the_methods_but_Hartree–Fock": {"spread_in_%_of_r²SCAN's_distance": 2.1, "against_ZBL": "all stop the atoms closer together"}}, {"energy_eV": 30, "distance_Å": {"r²SCAN": 1.284, "LDA": 1.27, "PBE0": 1.286, "ωB97M-V": 1.288, "Hartree–Fock": 1.31, "MP2": 1.279, "CCSD(T)": 1.286, "ZBL": 1.393, "Kr–C": 1.364, "Molière": 1.435}, "formulas'_errors_in_%_of_r²SCAN's_distance": {"ZBL": 8.5, "Kr–C": 6.2, "Molière": 11.8}, "of_the_methods_but_Hartree–Fock": {"spread_in_%_of_r²SCAN's_distance": 1.4, "against_ZBL": "all stop the atoms closer together"}}, {"energy_eV": 100, "distance_Å": {"r²SCAN": 1.02, "LDA": 1.015, "PBE0": 1.021, "ωB97M-V": 1.022, "Hartree–Fock": 1.028, "MP2": 1.019, "CCSD(T)": 1.021, "ZBL": 1.062, "Kr–C": 1.052, "Molière": 1.13}, "formulas'_errors_in_%_of_r²SCAN's_distance": {"ZBL": 4.1, "Kr–C": 3.1, "Molière": 10.7}, "of_the_methods_but_Hartree–Fock": {"spread_in_%_of_r²SCAN's_distance": 0.7, "against_ZBL": "all stop the atoms closer together"}}, {"energy_eV": 300, "distance_Å": {"r²SCAN": 0.799, "LDA": 0.797, "PBE0": 0.799, "ωB97M-V": 0.8, "Hartree–Fock": 0.802, "MP2": 0.8, "CCSD(T)": 0.8, "ZBL": 0.801, "Kr–C": 0.796, "Molière": 0.866}, "formulas'_errors_in_%_of_r²SCAN's_distance": {"ZBL": 0.1, "Kr–C": -0.4, "Molière": 8.4}, "of_the_methods_but_Hartree–Fock": {"spread_in_%_of_r²SCAN's_distance": 0.4, "against_ZBL": "all stop the atoms closer together"}}, {"energy_eV": 1000, "distance_Å": {"r²SCAN": 0.567, "LDA": 0.565, "PBE0": 0.566, "ωB97M-V": 0.567, "Hartree–Fock": 0.568, "MP2": 0.567, "CCSD(T)": 0.567, "ZBL": 0.559, "Kr–C": 0.558, "Molière": 0.602}, "formulas'_errors_in_%_of_r²SCAN's_distance": {"ZBL": -1.4, "Kr–C": -1.6, "Molière": 6.3}, "of_the_methods_but_Hartree–Fock": {"spread_in_%_of_r²SCAN's_distance": 0.4, "against_ZBL": "all stop the atoms farther apart"}}, {"energy_eV": 3000, "distance_Å": {"r²SCAN": 0.3861, "LDA": 0.3855, "PBE0": 0.386, "ωB97M-V": 0.3861, "Hartree–Fock": 0.3864, "MP2": 0.3863, "CCSD(T)": 0.3863, "ZBL": 0.3814, "Kr–C": 0.381, "Molière": 0.3967}, "formulas'_errors_in_%_of_r²SCAN's_distance": {"ZBL": -1.2, "Kr–C": -1.3, "Molière": 2.7}, "of_the_methods_but_Hartree–Fock": {"spread_in_%_of_r²SCAN's_distance": 0.2, "against_ZBL": "all stop the atoms farther apart"}}]}, "momentum_transfer_cross_section": {"about": "The classical scattering integral of 1 − cos θ over the impact area, at that energy in the centre-of-mass frame, by our own quadrature. A calculated curve counts only where it's positive, so the pair's attraction is left out. The nuclear stopping is the energy that the moving atom loses to one at rest, integrated over the impact area, and so is that area times half its loss in a head-on collision. It's for the elements' mean masses, and leaves out electronic stopping.", "values": [{"energy_eV": 100, "area_Å²": {"r²SCAN": 3.82, "LDA": 3.77, "PBE0": 3.83, "ωB97M-V": 3.84, "Hartree–Fock": 3.9, "MP2": 3.81, "CCSD(T)": 3.83, "ZBL": 4.18, "Kr–C": 4.09, "Molière": 4.65}, "formulas'_errors_in_%_of_r²SCAN's_area": {"ZBL": 9.4, "Kr–C": 7.1, "Molière": 21.7}, "nuclear_stopping": {"Cl on Ag": {"energy_in_the_laboratory_eV": 133, "eV_Å²": {"r²SCAN": 189.0, "ZBL": 207.0}}, "Ag on Cl": {"energy_in_the_laboratory_eV": 404, "eV_Å²": {"r²SCAN": 576.0, "ZBL": 630.0}}}}, {"energy_eV": 300, "area_Å²": {"r²SCAN": 2.38, "LDA": 2.37, "PBE0": 2.38, "ωB97M-V": 2.39, "Hartree–Fock": 2.4, "MP2": 2.38, "CCSD(T)": 2.39, "ZBL": 2.45, "Kr–C": 2.42, "Molière": 2.85}, "formulas'_errors_in_%_of_r²SCAN's_area": {"ZBL": 2.8, "Kr–C": 1.7, "Molière": 19.5}, "nuclear_stopping": {"Cl on Ag": {"energy_in_the_laboratory_eV": 399, "eV_Å²": {"r²SCAN": 354.0, "ZBL": 364.0}}, "Ag on Cl": {"energy_in_the_laboratory_eV": 1213, "eV_Å²": {"r²SCAN": 1080.0, "ZBL": 1110.0}}}}, {"energy_eV": 1000, "area_Å²": {"r²SCAN": 1.29, "LDA": 1.28, "PBE0": 1.29, "ωB97M-V": 1.29, "Hartree–Fock": 1.29, "MP2": 1.29, "CCSD(T)": 1.29, "ZBL": 1.25, "Kr–C": 1.24, "Molière": 1.47}, "formulas'_errors_in_%_of_r²SCAN's_area": {"ZBL": -3.2, "Kr–C": -3.8, "Molière": 13.9}, "nuclear_stopping": {"Cl on Ag": {"energy_in_the_laboratory_eV": 1329, "eV_Å²": {"r²SCAN": 637.0, "ZBL": 617.0}}, "Ag on Cl": {"energy_in_the_laboratory_eV": 4043, "eV_Å²": {"r²SCAN": 1940.0, "ZBL": 1880.0}}}}, {"energy_eV": 3000, "area_Å²": {"r²SCAN": 0.627, "LDA": 0.624, "PBE0": 0.626, "ωB97M-V": 0.627, "Hartree–Fock": 0.628, "MP2": 0.627, "CCSD(T)": 0.627, "ZBL": 0.61, "Kr–C": 0.609, "Molière": 0.688}, "formulas'_errors_in_%_of_r²SCAN's_area": {"ZBL": -2.7, "Kr–C": -2.9, "Molière": 9.8}, "nuclear_stopping": {"Cl on Ag": {"energy_in_the_laboratory_eV": 3986, "eV_Å²": {"r²SCAN": 930.0, "ZBL": 905.0}}, "Ag on Cl": {"energy_in_the_laboratory_eV": 12128, "eV_Å²": {"r²SCAN": 2830.0, "ZBL": 2750.0}}}}]}, "electronic_states": {"about": "In r²SCAN. The screening is the energy as a share of the bare nuclei's repulsion. The spin is the excess of electrons with one spin over those with the other, or 2S. Where S² is well over S(S + 1), the determinant mixes several spin states, and its spin needn't be the true ground state's. Other methods' spins are given where their lowest configuration's differs. A dipole is positive if the second atom's end is. The next configuration's energy is over the lowest's, and is given only where one that was run lies within 1 eV. It has to differ in its numbers of σ, π, δ or φ electrons, or of doubly filled orbitals.", "values": [{"distance_Å": 0.25, "screening": 0.184, "electrons": "24 σ, 28 π, 12 δ", "spin": 0, "S²": 0.0, "highest_filled_level_eV": -8.0, "dipole_D": -0.59, "next_configuration_eV": 0.52, "starts_tried": 13}, {"distance_Å": 0.3, "screening": 0.147, "electrons": "25 σ, 28 π, 11 δ", "spin": 2, "S²": 2.01, "highest_filled_level_eV": -6.8, "dipole_D": -0.21, "next_configuration_eV": 0.44, "starts_tried": 21}, {"distance_Å": 0.35, "screening": 0.119, "electrons": "26 σ, 28 π, 10 δ", "spin": 2, "S²": 2.03, "highest_filled_level_eV": -7.17, "dipole_D": -1.56, "starts_tried": 17}, {"distance_Å": 0.4, "screening": 0.0946, "electrons": "27 σ, 28 π, 9 δ", "spin": 2, "S²": 2.01, "highest_filled_level_eV": -3.65, "dipole_D": -2.22, "spin_in_other_methods": {"LDA": 0, "PBE0": 0, "ωB97M-V": 0, "MP2": 0, "CCSD(T)": 0}, "next_configuration_eV": 0.21, "starts_tried": 13}, {"distance_Å": 0.45, "screening": 0.0765, "electrons": "28 σ, 28 π, 8 δ", "spin": 0, "S²": 0.0, "highest_filled_level_eV": -3.18, "dipole_D": -3.3, "starts_tried": 10}, {"distance_Å": 0.5, "screening": 0.0628, "electrons": "28 σ, 28 π, 8 δ", "spin": 0, "S²": 0.0, "highest_filled_level_eV": -2.92, "dipole_D": -2.16, "starts_tried": 9}, {"distance_Å": 0.6, "screening": 0.0438, "electrons": "28 σ, 28 π, 8 δ", "spin": 0, "S²": 0.0, "highest_filled_level_eV": -3.08, "dipole_D": 0.34, "starts_tried": 8}, {"distance_Å": 0.7, "screening": 0.0308, "electrons": "28 σ, 28 π, 8 δ", "spin": 0, "S²": 0.0, "highest_filled_level_eV": -3.91, "dipole_D": -2.45, "starts_tried": 6}, {"distance_Å": 0.8, "screening": 0.0208, "electrons": "28 σ, 28 π, 8 δ", "spin": 0, "S²": 0.0, "highest_filled_level_eV": -5.78, "dipole_D": -0.7, "starts_tried": 5}, {"distance_Å": 0.9, "screening": 0.014, "electrons": "28 σ, 28 π, 8 δ", "spin": 0, "S²": 0.0, "highest_filled_level_eV": -6.44, "dipole_D": 0.43, "starts_tried": 5}, {"distance_Å": 1.0, "screening": 0.00957, "electrons": "28 σ, 28 π, 8 δ", "spin": 0, "S²": 0.0, "highest_filled_level_eV": -6.78, "dipole_D": 1.14, "starts_tried": 5}, {"distance_Å": 1.1, "screening": 0.00663, "electrons": "28 σ, 28 π, 8 δ", "spin": 0, "S²": 0.0, "highest_filled_level_eV": -6.93, "dipole_D": 1.64, "starts_tried": 5}, {"distance_Å": 1.2, "screening": 0.0046, "electrons": "28 σ, 28 π, 8 δ", "spin": 0, "S²": 0.0, "highest_filled_level_eV": -6.73, "dipole_D": 2.03, "starts_tried": 5}, {"distance_Å": 1.3, "screening": 0.00314, "electrons": "28 σ, 28 π, 8 δ", "spin": 0, "S²": 0.0, "highest_filled_level_eV": -6.61, "dipole_D": 2.36, "starts_tried": 5}, {"distance_Å": 1.4, "screening": 0.00206, "electrons": "28 σ, 28 π, 8 δ", "spin": 0, "S²": 0.0, "highest_filled_level_eV": -6.55, "dipole_D": 2.67, "starts_tried": 5}, {"distance_Å": 1.5, "screening": 0.00126, "electrons": "28 σ, 28 π, 8 δ", "spin": 0, "S²": 0.0, "highest_filled_level_eV": -6.53, "dipole_D": 2.97, "starts_tried": 6}, {"distance_Å": 1.6, "screening": 0.000669, "electrons": "28 σ, 28 π, 8 δ", "spin": 0, "S²": 0.0, "highest_filled_level_eV": -6.53, "dipole_D": 3.28, "starts_tried": 6}, {"distance_Å": 1.8, "screening": -7.54e-05, "electrons": "28 σ, 28 π, 8 δ", "spin": 0, "S²": 0.0, "highest_filled_level_eV": -6.57, "dipole_D": 3.88, "starts_tried": 7}, {"distance_Å": 2.0, "screening": -0.000449, "electrons": "28 σ, 28 π, 8 δ", "spin": 0, "S²": 0.0, "highest_filled_level_eV": -6.62, "dipole_D": 4.48, "starts_tried": 7}]}, "convergence_with_the_basis": [{"distance_Å": 0.4, "r²SCAN_eV": {"double_zeta": 2743.0, "triple_zeta": 2721.6, "quadruple_zeta": 2718.5}, "triple_over_quadruple_in_%": 0.1}, {"distance_Å": 0.8, "r²SCAN_eV": {"double_zeta": 303.3, "triple_zeta": 299.1, "quadruple_zeta": 298.5}, "triple_over_quadruple_in_%": 0.2}, {"distance_Å": 1.3, "r²SCAN_eV": {"double_zeta": 28.77, "triple_zeta": 27.79, "quadruple_zeta": 27.67}, "triple_over_quadruple_in_%": 0.4}, {"distance_Å": 1.6, "r²SCAN_eV": {"double_zeta": 5.074, "triple_zeta": 4.814, "quadruple_zeta": 4.78}, "triple_over_quadruple_in_%": 0.7}], "against_VASP": {"about": "How close VASP's PAW files can come. These are other runs than those above: r²SCAN without spin and with Fermi smearing of 0.3 eV, for the pair and its atoms, so that both codes treat spin and occupations alike. The values are free energies. VASP had its PBE-made files, a cubic box of 11 Å and the stated cutoff. Its error is against PySCF with all electrons, and includes those of its frozen cores, its overlapping spheres, its cutoff and its box, and that of PySCF's basis. The box's reached 3.5% in tests with Cs, at 3 eV. VASP's error is given as a percentage only where the all-electron repulsion is over 3 eV. A null is a run that didn't converge or finish, as VASP's may not where its spheres overlap far.", "values": [{"distance_Å": 0.9, "all_electrons_eV": 179.1, "VASP_eV": {"Cl and Ag at 400 eV": 144.3, "Cl and Ag_pv at 400 eV": 165.6, "Cl_h and Ag_sv_GW at 900 eV": 148.3}, "error_in_%": {"Cl and Ag at 400 eV": -19.4, "Cl and Ag_pv at 400 eV": -7.5, "Cl_h and Ag_sv_GW at 900 eV": -17.2}}, {"distance_Å": 1.0, "all_electrons_eV": 110.3, "VASP_eV": {"Cl and Ag at 400 eV": 98.8, "Cl and Ag_pv at 400 eV": 106.7, "Cl_h and Ag_sv_GW at 900 eV": 97.8}, "error_in_%": {"Cl and Ag at 400 eV": -10.4, "Cl and Ag_pv at 400 eV": -3.2, "Cl_h and Ag_sv_GW at 900 eV": -11.3}}, {"distance_Å": 1.1, "all_electrons_eV": 69.55, "VASP_eV": {"Cl and Ag at 400 eV": 67.83, "Cl and Ag_pv at 400 eV": 69.03, "Cl_h and Ag_sv_GW at 900 eV": 65.17}, "error_in_%": {"Cl and Ag at 400 eV": -2.5, "Cl and Ag_pv at 400 eV": -0.8, "Cl_h and Ag_sv_GW at 900 eV": -6.3}}, {"distance_Å": 1.2, "all_electrons_eV": 44.32, "VASP_eV": {"Cl and Ag at 400 eV": 45.65, "Cl and Ag_pv at 400 eV": 44.34, "Cl_h and Ag_sv_GW at 900 eV": 43.02}, "error_in_%": {"Cl and Ag at 400 eV": 3.0, "Cl and Ag_pv at 400 eV": 0.0, "Cl_h and Ag_sv_GW at 900 eV": -2.9}}, {"distance_Å": 1.3, "all_electrons_eV": 28.0, "VASP_eV": {"Cl and Ag at 400 eV": 29.41, "Cl and Ag_pv at 400 eV": 27.94, "Cl_h and Ag_sv_GW at 900 eV": 27.63}, "error_in_%": {"Cl and Ag at 400 eV": 5.0, "Cl and Ag_pv at 400 eV": -0.2, "Cl_h and Ag_sv_GW at 900 eV": -1.3}}, {"distance_Å": 1.4, "all_electrons_eV": 17.16, "VASP_eV": {"Cl and Ag at 400 eV": 17.87, "Cl and Ag_pv at 400 eV": 17.0, "Cl_h and Ag_sv_GW at 900 eV": 17.01}, "error_in_%": {"Cl and Ag at 400 eV": 4.1, "Cl and Ag_pv at 400 eV": -0.9, "Cl_h and Ag_sv_GW at 900 eV": -0.9}}, {"distance_Å": 1.5, "all_electrons_eV": 9.886, "VASP_eV": {"Cl and Ag at 400 eV": 10.08, "Cl and Ag_pv at 400 eV": 9.716, "Cl_h and Ag_sv_GW at 900 eV": 9.787}, "error_in_%": {"Cl and Ag at 400 eV": 1.9, "Cl and Ag_pv at 400 eV": -1.7, "Cl_h and Ag_sv_GW at 900 eV": -1.0}}, {"distance_Å": 1.6, "all_electrons_eV": 5.021, "VASP_eV": {"Cl and Ag at 400 eV": 4.996, "Cl and Ag_pv at 400 eV": 4.883, "Cl_h and Ag_sv_GW at 900 eV": 4.947}, "error_in_%": {"Cl and Ag at 400 eV": -0.5, "Cl and Ag_pv at 400 eV": -2.7, "Cl_h and Ag_sv_GW at 900 eV": -1.5}}, {"distance_Å": 1.8, "all_electrons_eV": -0.277, "VASP_eV": {"Cl and Ag at 400 eV": -0.342, "Cl and Ag_pv at 400 eV": -0.332, "Cl_h and Ag_sv_GW at 900 eV": -0.319}}, {"distance_Å": 2.0, "all_electrons_eV": -2.378, "VASP_eV": {"Cl and Ag at 400 eV": -2.402, "Cl and Ag_pv at 400 eV": -2.381, "Cl_h and Ag_sv_GW at 900 eV": -2.398}}, {"distance_Å": 2.2, "all_electrons_eV": -3.014, "VASP_eV": {"Cl and Ag at 400 eV": -3.008, "Cl and Ag_pv at 400 eV": -2.995, "Cl_h and Ag_sv_GW at 900 eV": -3.022}}]}, "run_times": ["a free atom's levels in PySCF, in r²SCAN and then Hartree–Fock, to choose its frozen core, 2 runs (1 atoms): 2 to 4 s each on 16 vCPUs (AMD EPYC).", "all-electron runs of a free atom in PySCF: a search of its configurations in r²SCAN, and then LDA, PBE0, ωB97M-V, Hartree–Fock, MP2 and CCSD(T), 2 runs (1 atoms): 6 to 135 s each on 16 vCPUs (AMD EPYC).", "all-electron runs of the pair at each distance in PySCF: a search of its configurations in r²SCAN, and then LDA, PBE0, ωB97M-V, Hartree–Fock, MP2 and CCSD(T) (2 atoms): 975 s on 32 vCPUs (AMD EPYC).", "a search of the pair's configurations, in all-electron Hartree–Fock in PySCF (2 atoms): 341 s on 16 vCPUs (Intel Xeon).", "all-electron runs of a free atom in PySCF, from each high-spin filling of its s and d orbitals: r²SCAN, LDA, PBE0, ωB97M-V, Hartree–Fock, MP2 and CCSD(T) (1 atoms): 34 s on 16 vCPUs (AMD EPYC).", "all-electron r²SCAN single points without spin in PySCF, of the pair and its atoms (2 atoms): 60 s on 16 vCPUs (AMD EPYC)."]}